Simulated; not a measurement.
{"formula": "AgSe2O5", "space_group": "C2/c", "property": "lattice thermal conductivity", "of": {"temperature_K": 300}, "method": {"name": "the phonons' Boltzmann equation with three-phonon, four-phonon and isotope scattering but none by spins, and wave-like tunnelling between branches, on forces from r²SCAN+rVV10", "program": "The DFT code, phono3py 4.13 and FourPhonon 1.3, with our own scripts for the force constants", "known_error": "In our test of r²SCAN+rVV10 near 300 K on 14 crystals of layers or chains, and none of molecules, it was typically a factor of 1.4 from the measured value, and mostly too high. None of those was a metal or a magnet, or held hydrogen."}, "notes": ["The crystal is taken as perfectly ordered, and any mixing of its elements on one kind of site, as in a solid solution, would usually lower the conductivity, and greatly if their masses differ widely.", "The conductivity is a mean over directions, for the perfect lattice as it is at 0 K, whether or not that survives to this temperature.", "The force constants were fitted to the forces in 46 randomly displaced supercells, with Born charges found by perturbation theory with PBEsol+U, on the crystal as relaxed in that, with a U of 5 eV on Ag.", "Across weak bonds the value is the least sure: in three layered crystals, other random supercells moved it by 11 to 24%, and the ratio of the best direction to the worst by up to 37%.", "The forces are those of the antiferromagnetic state that was calculated, at 0 K. Heat that the spins carry is left out, and so is their scattering of phonons. That scattering would lower the lattice's part, above all where the spins are disordered. In our test at 300 K, MnF₂, MnO and MnTe, and NiO and Fe₂O₃ with a U, came out at 0.7 to 1.4 times their measured conductivities, but Cr₂O₃ at 3.4 times.", "The strongest bonds set the cubic forces' share, which says little of a loosely held atom.", "The carriers' medians are weighted by the heat that each mode carries, and that of the free path needn't be the product of the other two. These medians follow whichever modes still carry the heat, so more scattering can raise them.", "Branches are counted from the lowest at each wavevector.", "The phonons' mesh has 378 wavevectors, and a listed mode's share of the heat is that of all its equivalent wavevectors together. The modes nearest Γ also stand for the longer waves that the mesh misses, so their shares, and those of the lowest frequencies, depend on the mesh.", "Tunnelling between branches is in the conductivity, and is left out of the shares of the heat and of the medians.", "An element's sites are numbered in the order in which the structure lists them.", "The heat capacity and the diffusivity too are the vibrations' alone.", "Wavevectors q are in the reciprocal axes of the conventional cell.", "The remaining notes are on the crystal's structure and ground state.", "Without a U, the gap in r²SCAN+rVV10 of a compound with moments on an open d shell can be several times too narrow.", "r²SCAN+rVV10 can choose the wrong magnetic order, or give one to a crystal that really has none."], "values": {"conductivity_W_per_m_K": 2.1, "conductivity_by_axis_W_per_m_K": {"a": 1.8, "b": 2.3, "c": 2.3}, "principal_conductivities_W_per_m_K": [1.7, 2.3, 2.3], "isotopically_pure_conductivity_W_per_m_K": 2.1, "conductivity_in_100_nm_grains_W_per_m_K": 1.7, "conductivity_by_axis_within_one_100_nm_grain_W_per_m_K": {"a": 1.4, "b": 1.8, "c": 2.0}, "frequency_below_which_heat_is_carried_in_100_nm_grains_cm-1": {"50%": 45, "90%": 245}, "percent_of_heat_by_the_lowest_three_branches_in_100_nm_grains": 63, "lattice_thermal_diffusivity_mm2_per_s": 0.97, "isochoric_heat_capacity_MJ_per_m3_K": 2.17, "heat_carriers": {"median_free_path_nm": 16, "median_speed_km_per_s": 1.7, "median_lifetime_ps": 8.5, "percent_of_heat_capacity_that_carries_half_the_heat": 1.5}, "frequency_below_which_heat_is_carried_cm-1": {"50%": 38, "90%": 194}, "percent_of_heat_by_frequency_cm-1": {"0 to 50": 63, "50 to 100": 18, "100 to 150": 6, "150 to 200": 3, "200 to 250": 2, "250 to 300": 2, "300 to 350": 3, "over 350": 3}, "percent_of_heat_by_branch": {"1": 21, "2": 27, "3": 21, "4": 3, "5": 2, "6": 2, "7 to 48": 24}, "modes_that_carry_the_most_heat": [{"branch": 3, "at": "q = (0, 1/9, 0)", "equivalent_wavevectors": 2, "frequency_cm-1": 20, "speed_km_per_s": 3.0, "lifetime_ps": 38, "percent_of_heat": 2.6}, {"branch": 3, "at": "q = (0, 1/9, 1/7)", "equivalent_wavevectors": 4, "frequency_cm-1": 30, "speed_km_per_s": 3.0, "lifetime_ps": 16, "percent_of_heat": 2.0}, {"branch": 3, "at": "q = (0, 0, 1/7)", "equivalent_wavevectors": 2, "frequency_cm-1": 21, "speed_km_per_s": 3.0, "lifetime_ps": 28, "percent_of_heat": 1.9}, {"branch": 2, "at": "q = (0, 1/9, 0)", "equivalent_wavevectors": 2, "frequency_cm-1": 13, "speed_km_per_s": 1.9, "lifetime_ps": 68, "percent_of_heat": 1.9}, {"branch": 1, "at": "q = (0, 1/9, 0)", "equivalent_wavevectors": 2, "frequency_cm-1": 11, "speed_km_per_s": 1.7, "lifetime_ps": 81, "percent_of_heat": 1.7}, {"branch": 2, "at": "q = (1/3, 1/9, 0)", "equivalent_wavevectors": 4, "frequency_cm-1": 23, "speed_km_per_s": 2.0, "lifetime_ps": 27, "percent_of_heat": 1.7}, {"branch": 3, "at": "q = (1/3, 0, 0)", "equivalent_wavevectors": 2, "frequency_cm-1": 32, "speed_km_per_s": 3.1, "lifetime_ps": 18, "percent_of_heat": 1.7}, {"branch": 3, "at": "q = (1/3, 1/9, 0)", "equivalent_wavevectors": 4, "frequency_cm-1": 36, "speed_km_per_s": 2.6, "lifetime_ps": 14, "percent_of_heat": 1.5}], "heat_capacity_weighted_anharmonic_linewidth_percent_of_frequency": 2.7, "cubic_forces_at_classical_thermal_displacements_percent_of_harmonic": 17, "four_phonon_percent_of_heat_carrying_phonons_scattering": 12, "tunnelling_percent_of_conductivity": 10}, "structure": {"cell": {"a": 12.396, "b": 5.534, "c": 7.42, "beta": 110.56}, "sites": [["Ag", "4a", 0, 0, 0], ["Se", "8f", 0.1418, 0.4314, 0.3307], ["O", "4e", 0, 0.5765, 0.25], ["O", "8f", 0.1333, 0.2492, 0.1468], ["O", "8f", 0.1325, 0.2451, 0.5038]], "relaxed_in": "r²SCAN+rVV10", "starting_structure": "a guess, made by putting other elements into another crystal's structure, and relaxing or resizing it with learned potentials"}, "ground_state": {"method": "r²SCAN+rVV10", "program": "dft", "energy_above_hull_meV_per_atom": 6, "magnetic_order": "antiferromagnetic"}, "notes_on_the_results": {"notes": ["The direction of the lowest principal value lies 3° from the normal to b and c.", "The conductivity would be 13% higher without four-phonon scattering, and unchanged in the relaxation-time approximation.", "Our own correction for the longest sound waves, which phono3py's mesh samples poorly, gives 12% of the conductivity.", "The grains' walls are taken to scatter every phonon. The conductivity in grains includes 0.21 W/(m K) of tunnelling, which was calculated again with the walls' scattering added to the modes' widths. The values by axis within one grain include tunnelling.", "Tunnelling isn't calculated again for the mean values without four-phonon scattering and with one isotope of each element, but is held at 0.21 W/(m K).", "By the fitted force constants, the lowest optical mode at Γ is 58 cm⁻¹, with 71% of its kinetic energy on Ag, 15% on Se and 14% on O; and the lowest mode of the waves that double the cell, at q = (0, 0, 1/2), is 37 cm⁻¹, with 43% of its kinetic energy on Ag, 32% on Se and 25% on O (12% on O2). Under 40 cm⁻¹ the fit can be off by tens of cm⁻¹, and can hide a weak instability. A mode can be low because its atoms are heavy, so these shares needn't show which atom is held most loosely.", "A separate calculation of its harmonic spectrum, by frozen waves, found no imaginary mode at its own wavevectors."]}, "run_times": {"this_property": ["Drawing of randomly displaced supercells: 2 s on 4 vCPUs (AMD EPYC).", "r²SCAN+rVV10 single point, 50 runs (spin-polarised): from 69 s (96 atoms, 12 k-points) to 7.8 min (160 atoms, 30 k-points) on 16 vCPUs (AMD EPYC), summing to 2.5 h.", "PBEsol+U single point, 2 runs (32 atoms, 18 k-points, spin-polarised): 18 to 22 s each on 4 vCPUs (AMD EPYC).", "PBEsol+U single point (32 atoms, 96 k-points, spin-polarised): 24 s on 16 vCPUs (AMD EPYC).", "PBEsol+U search for the lowest filling of the orbitals (32 atoms, 9 k-points, spin-polarised, light settings): 36 s on 4 vCPUs (AMD EPYC).", "PBEsol+U relaxation, 2 runs (32 atoms, spin-polarised): 28 s (80 k-points, 2 steps) and 41 s (48 k-points, 11 steps) on 16 vCPUs (AMD EPYC).", "PBEsol+U single point with band energies, 2 runs (32 atoms, 80 k-points, spin-polarised): 37 s (bands at 43 k-points) and 64 s (bands at 102 k-points) on 16 vCPUs (AMD EPYC).", "PBEsol+U DFPT permittivity and Born charges with their ground state (32 atoms, 80 k-points, 320-point k-mesh for the field's response in a reduced basis, spin-polarised): 24 min on 32 vCPUs (Intel Xeon).", "phono3py and FourPhonon, phonon Boltzmann transport with three-phonon scattering and randomly sampled four-phonon processes, after a fit of force constants to given forces (16 atoms, 378 three-phonon q-points): 4.4 min on 16 vCPUs (AMD EPYC).", "Together these used 55 vCPU-hours."]}}